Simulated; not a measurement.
{"title": "HCl splitting its H–Cl bond, from starts over Zr and O, on bare monoclinic ZrO₂(-111)", "sort": "an etchant's dissociation", "process": "chemical etching, by neutral molecules or atoms in a vacuum, with no ions, light or solvent", "equation": "the surface + HCl(g) → Cl (on 1 Zr) + H (on 1 O)", "notation": "A star marks an atom that is bound to the rest of the solid, a dot a dangling bond, and (g) one molecule or atom in the gas.", "surface": "bare monoclinic ZrO₂(-111).", "molecules": ["HCl, hydrogen chloride"], "series": [{"series": "A molecule parts over two of the surface's atoms (the proton's relay: none; the surface: bare monoclinic ZrO₂(-111); the atoms to which its halves are drawn: Zr and O)", "what_changes": "the etchant", "here": "HCl"}, {"series": "A molecule parts over two of the surface's atoms (the etchant: HCl; the proton's relay: none; the atoms to which its halves are drawn: a cation and O)", "what_changes": "the surface and its site", "here": "bare monoclinic ZrO₂(-111); Zr and O"}, {"series": "A molecule parts over two of the surface's atoms (the etchant: HCl; the proton's relay: none; the surface: bare monoclinic ZrO₂(-111); the atoms to which its halves are drawn: Zr and O; the earlier steps' gas: HCl)", "what_changes": "the number of earlier steps on that atom", "here": "0"}], "method": {"slab": "The slab was cut from the bulk crystal, with 3 trilayers, of which the lowest is held. Its back is bare and relaxed. For this record DFT relaxed all but the 36 held atoms of the slab's 108 (Zr₃₆O₇₂), in a periodic cell of 11.97 by 12.18 Å at 114° (1.33 nm²) that is 25 Å high.", "dft": "Plane-wave PAW DFT, with a cutoff of 540 eV (around which the plane waves fade out), the Γ point alone, Gaussian smearing of 0.01 eV and a dipole correction. Each gas is one molecule in a box, at the same cutoff. Structures were converged on r²SCAN+rVV10's own forces, to 0.03 eV/Å unless a doubt says otherwise, by our optimiser, in which a learned potential only chooses the next point. Each energy is then a single point with a search for lower electronic states, magnetic ones included. The values in HSE06-D3(BJ), rev-vdW-DF2, RPBE and ωB97M-V are such single points on r²SCAN+rVV10's structures, and not those methods' own minima or saddles. RPBE has no dispersion term, so can put a state that dispersion binds, as it does a large adsorbed molecule, far too high.", "search": "Paths were searched with the potential PET-MAD (PET-MAD-S 1.6, learned from r²SCAN without spin), with D3(BJ) added. From 15 choices of reacting atoms it relaxed 80 poses with the bonds half made, tried to climb from 16 of them to saddles, and drove the bonds from 10 other starts, and found 10 paths, repeats included. The choices were of these sorts: over two bonded atoms; over two atoms that aren't bonded. One of the lowest paths was then tried in DFT. A lower path, or another reaction altogether, may exist. Any barrier between the gas and the path's start wasn't searched for in DFT. Beside those counts, a second search from 38 new starts, with another learned potential, offered DFT no further path.", "zero_point_terms": "They are harmonic, from the vibrations of 12 atoms at and around the reacting bonds, with all the others held."}, "known_errors": ["This sort of step hasn't been checked against measurements. Where 17 saddles from the same search were set against experiments, mostly for small molecules on silicon and metals, r²SCAN+rVV10's energy from the gas was off by 0.38 eV on average (70% of their mean size), and too low in 16.", "In a random 44 steps with a whole barrier, a harder search from another seed moved that by a mean 0.04 eV (3%), and lowered no highest saddle by over 0.05 eV, but in two it found only a barrier 0.3 or 0.5 eV (5 or 48%) higher. Of eight with a partial or stray path, it lowered one by 1.05 eV (75% of those barriers' mean). Of 11 with no barrier, it gave a saddle in one. ", "Energies are electronic ones, extrapolated to no smearing, with no zero-point, thermal or entropy terms and no spin–orbit coupling. They hold for this slab and coverage, and the slab's size wasn't varied for this case."], "reacting_bonds": {"mechanism_searched": "The molecule's Cl is drawn towards Zr, but may end elsewhere. Its H is drawn towards O, but may end elsewhere.", "site_and_mechanism": "over two atoms that aren't bonded", "bonds_to_break": ["Cl109–H110"], "pairs_that_the_search_drew_together": ["Zr88–Cl109", "O106–H110"]}, "outcome": "No barrier was found along this path. DFT followed it downhill to the reacted state. It starts 0.31 eV below the reactants apart, with the gas's nearest atom 2.4 Å from one of the surface's.", "values": [{"quantity": "barrier from the path's start to its end", "definition": "No saddle was found, in r²SCAN+rVV10. The other methods didn't test that.", "eV": {"r²SCAN+rVV10": 0.0}}, {"quantity": "reaction energy", "definition": "The energy of the path's end less that of the reactants apart. It's negative where the step releases energy. The product is the minimum in which this path ends, and may not be the lowest.", "eV": {"r²SCAN+rVV10": -2.06, "HSE06-D3(BJ)": -2.14, "rev-vdW-DF2": -1.81, "RPBE": -1.21, "ωB97M-V": -2.13}, "agreement": "The slab's 4 methods with dispersion agree on the sign, and span 0.33 eV, or 16% of r²SCAN+rVV10's value. RPBE, without dispersion, has the same sign as r²SCAN+rVV10.", "zero_point_term_to_add_eV": {"r²SCAN+rVV10": 0.14}}], "notes": ["A separate search over sites and conformers found no product of this equation alone that lies more than 0.05 eV below this path's."], "states": {"about": "All of these are r²SCAN+rVV10's, unless a key names another method. An atom's number is its place in the cell, and a bonded neighbour is any atom within about 1.3 times the sum of the covalent radii, which at a saddle can be a mere contact. Energies count from the surface before the step, with any arriving gas far away. Stiff vibrations are the harmonic ones above 1300 cm⁻¹, of the atoms around the reacting bonds alone. A slab's gap and edges are those of the whole thin slab at its k-points, surface states and underside included, so they aren't the material's own. Where a molecule has no bound empty level, its LUMO is a state of its box. The dipole is the whole cell's, and is positive where its positive end is on top.", "in_order": [{"state": "the surface before the step", "is": "a minimum", "bonded_neighbours_Å": {"Zr88": "O96 2.06, O101 2.11, O77 2.12, O67 2.12, O79 2.12, O86 2.16", "O106": "Zr82 1.98, Zr99 1.98"}, "bader_charges_e": {"Zr88": 2.65, "O106": -1.21}, "gap_eV": {"r²SCAN+rVV10": 4.17, "HSE06-D3(BJ)": 5.26}, "band_edges_from_the_vacuum_eV": {"r²SCAN+rVV10": {"highest_filled": -6.88, "lowest_empty": -2.71}, "HSE06-D3(BJ)": {"highest_filled": -7.57, "lowest_empty": -2.31}}, "dipole_e_Å": 0.0}, {"state": "the arriving gas", "is": "a molecule of HCl", "lengths_Å": {"Cl109–H110": 1.28}, "stiff_vibrations_per_cm": [2974], "bonded_neighbours_Å": {"Cl109": "H110 1.28", "H110": "Cl109 1.28"}, "bader_charges_e": {"Cl109": -0.29, "H110": 0.29}, "homo_lumo_gap_eV": {"r²SCAN+rVV10": 7.77, "HSE06-D3(BJ)": 8.29}}, {"state": "the path's start", "is": "no minimum, but the point from which DFT's free relaxation began, as the potential's search placed it", "energy_eV": -0.31, "lengths_Å": {"Cl109–H110": 1.29, "Zr88–Cl109": 4.57, "O106–H110": 2.41}}, {"state": "the path's end", "is": "a minimum", "energy_eV": -2.06, "lengths_Å": {"Cl109–H110": 2.34, "Zr88–Cl109": 2.5, "O106–H110": 0.97}, "stiff_vibrations_per_cm": [3569], "bonded_neighbours_Å": {"Zr88": "O96 2.11, O77 2.14, O79 2.14, O86 2.16, O101 2.18, O67 2.29, Cl109 2.50", "O106": "H110 0.97, Zr99 2.15, Zr82 2.21", "Cl109": "Zr88 2.50", "H110": "O106 0.97"}, "bader_charges_e": {"Zr88": 2.64, "O106": -1.3, "Cl109": -0.72, "H110": 0.6, "sum over the atoms from the gas": -0.11}, "gap_eV": {"r²SCAN+rVV10": 4.08, "HSE06-D3(BJ)": 5.1}, "dipole_e_Å": -0.26}]}, "structures": {"about": "Positions in Å of the reacting groups and the atoms that hold them, with the vacuum along +z. The minima and saddles are r²SCAN+rVV10's. The slab is periodic in its plane, so two bonded atoms may be printed a cell apart.", "the path's start": "O67 1.65 5.68 11.30; O77 3.25 7.35 12.66; O79 2.46 3.75 12.86; Zr82 1.44 1.84 13.39; O86 0.89 7.57 13.68; Zr88 2.04 5.77 13.39; O96 0.11 5.23 13.87; Zr99 -1.18 3.55 13.92; O101 3.91 5.36 14.27; O106 0.36 2.69 14.84; Cl109 1.66 4.46 17.75; H110 1.17 3.60 16.92", "the path's end": "O67 1.66 5.68 11.28; O77 3.22 7.32 12.71; O79 2.43 3.74 12.89; Zr82 1.52 1.76 13.28; O86 0.85 7.56 13.62; Zr88 2.04 5.75 13.53; O96 0.01 5.15 13.54; Zr99 -1.27 3.58 13.82; O101 4.10 5.31 14.11; O106 0.39 2.74 14.90; Cl109 1.74 5.49 16.01; H110 0.88 3.38 15.45"}, "run_times": ["search for the step's paths with the learned potential PET-MAD and D3(BJ) (110 atoms): 1,653 s on 16 vCPUs (Intel Xeon).", "starts for a second search with the learned potential PET-MAD and D3(BJ) (110 atoms): 261 s on 8 vCPUs (AMD EPYC).", "searches for saddles and their ends with a learned potential, and not DFT (110 atoms): 17 s on one shared H100.", "r²SCAN+rVV10 relaxation, with the learned potential PET-MAD choosing the steps, 5 runs (108 to 110 atoms): 35 to 251 s each on 16 vCPUs (AMD EPYC, Intel Xeon).", "r²SCAN+rVV10 single point, with a search for lower electronic states, 7 runs (108 to 110 atoms): 58 to 278 s each on 16 vCPUs (AMD EPYC, Intel Xeon).", "r²SCAN+rVV10 relaxation of a molecule in the DFT code, with the learned potential PET-MAD choosing the steps (2 atoms): 11 s on 8 vCPUs (AMD EPYC).", "r²SCAN+rVV10 single point of a molecule in the DFT code, with a search for lower electronic states (2 atoms): 15 s on 8 vCPUs (AMD EPYC).", "r²SCAN+rVV10 search for saddles and their ends in the DFT code, with the learned potential PET-MAD choosing the steps (110 atoms): 133 s on 16 vCPUs (AMD EPYC).", "search for the lowest product with the learned potential PET-MAD and D3(BJ) (110 atoms): 526 s on 16 vCPUs (AMD EPYC).", "rev-vdW-DF2 single point of a molecule in the DFT code, with a search for lower electronic states (2 atoms): 12 s on 8 vCPUs (AMD EPYC).", "RPBE single point of a molecule in the DFT code, with a search for lower electronic states (2 atoms): 6 s on 8 vCPUs (AMD EPYC).", "HSE06-D3(BJ) single point of a molecule in the DFT code, with a search for lower electronic states (2 atoms): 14 s on 8 vCPUs (AMD EPYC).", "ωB97M-V single point of a molecule in the DFT code, with a search for lower electronic states (2 atoms): 33 s on 8 vCPUs (AMD EPYC).", "rev-vdW-DF2 single point, with a search for lower electronic states, 2 runs (108 to 110 atoms): 33 to 124 s each on 16 vCPUs (AMD EPYC, Intel Xeon).", "RPBE single point, with a search for lower electronic states, 2 runs (108 to 110 atoms): 24 to 50 s each on 16 vCPUs (AMD EPYC, Intel Xeon).", "HSE06-D3(BJ) single point, with a search for lower electronic states, 2 runs (108 to 110 atoms): 19 to 24 s each on one H200.", "ωB97M-V single point, with a search for lower electronic states, 2 runs (108 to 110 atoms): 39 to 49 s each on one H200.", "r²SCAN+rVV10 force constants by finite differences in the DFT code, 2 runs (108 to 110 atoms): 973 to 1,151 s each on 16 vCPUs (Intel Xeon).", "r²SCAN+rVV10 force constants by finite differences in the DFT code (2 atoms): 27 s on 8 vCPUs (AMD EPYC)."]}